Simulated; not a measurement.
{"material": "amorphous Sb₂Se₃", "nominal_atomic_percent": {"Sb": 40.0, "Se": 60.0}, "how_its_cells_were_made": "A learned potential (a NEP) cooled 6 melts of about 100 atoms (starting temperature 1200 K) at 0.7 to 2.1 K/ps, under 0.3 GPa, and another, PET-MAD, annealed them. VASP, in r²SCAN+rVV10 without spin, then relaxed each glass's atoms and volume at 0 K. The melts were cooled under a load, which was chosen to bring six trial glasses near their measured densities. So fast a quench leaves more disorder than a real glass has, and the composition may really crystallise or unmix.", "cell": "Number 1 of 6. One cell's values scatter about the glass's.", "atoms_in_the_cell": {"Sb": 40, "Se": 60}, "structure": {"method": "A learned potential's quench, last relaxed in r²SCAN+rVV10 by our DFT code.", "cubic_cell_side_angstrom": 14.507, "positions_angstrom": {"Sb": [[13.8, 4.0, 0.55], [10.83, 9.58, 7.44], [11.93, 11.43, 10.71], [0.92, 0.19, 10.73], [7.12, 2.02, 8.3], [5.2, 3.97, 5.15], [13.45, 7.18, 8.92], [2.81, 0.81, 0.59], [14.34, 13.31, 2.82], [1.45, 10.02, 10.23], [4.9, 9.4, 11.56], [7.48, 7.43, 0.62], [12.33, 0.81, 13.26], [9.52, 14.27, 10.2], [8.82, 2.38, 13.97], [12.95, 2.19, 4.24], [1.04, 7.59, 0.03], [12.06, 10.39, 4.06], [11.04, 4.85, 11.66], [9.29, 6.67, 8.75], [5.59, 7.31, 7.64], [4.45, 1.67, 10.58], [0.98, 7.35, 5.14], [11.59, 7.31, 1.06], [4.0, 6.97, 2.74], [4.86, 12.05, 0.39], [5.01, 14.08, 5.88], [7.58, 11.27, 3.67], [1.36, 4.08, 6.98], [5.94, 5.11, 11.84], [6.36, 0.84, 2.32], [13.79, 10.66, 14.28], [9.94, 11.1, 0.66], [11.66, 3.31, 8.08], [8.38, 10.64, 11.69], [6.65, 11.23, 7.83], [10.16, 4.98, 4.49], [2.07, 4.4, 11.72], [14.41, 13.15, 6.84], [2.44, 11.49, 4.48]], "Se": [[1.64, 14.02, 4.97], [13.08, 10.37, 8.58], [10.43, 2.44, 4.87], [14.01, 2.04, 6.67], [9.02, 4.92, 13.45], [0.36, 7.74, 11.03], [14.21, 11.87, 11.91], [13.87, 8.24, 2.01], [10.76, 7.41, 10.78], [11.63, 5.47, 6.64], [12.21, 5.39, 3.02], [14.22, 2.6, 12.87], [3.96, 11.69, 6.57], [11.17, 2.07, 0.73], [1.71, 2.57, 9.78], [7.43, 9.98, 14.48], [13.39, 4.6, 9.65], [7.27, 3.15, 1.45], [5.62, 14.33, 8.42], [1.35, 7.13, 7.7], [5.19, 12.13, 2.99], [3.72, 2.9, 6.98], [9.35, 0.84, 7.82], [9.35, 4.2, 9.56], [3.28, 14.13, 11.74], [12.42, 12.56, 0.89], [2.97, 8.88, 1.33], [7.24, 9.03, 6.51], [10.57, 11.59, 5.86], [3.93, 9.51, 9.19], [0.42, 10.71, 5.95], [9.49, 12.68, 12.83], [6.86, 2.01, 5.23], [6.07, 11.75, 11.37], [2.64, 10.27, 12.53], [1.77, 13.34, 8.68], [8.97, 12.98, 2.36], [5.31, 6.66, 13.9], [0.29, 1.01, 1.61], [4.15, 3.18, 12.85], [3.9, 1.55, 2.85], [6.43, 7.85, 2.96], [1.75, 5.15, 0.62], [7.08, 1.62, 11.05], [12.3, 14.19, 4.17], [7.46, 12.91, 5.82], [12.03, 13.72, 9.54], [9.04, 11.5, 9.07], [5.66, 14.47, 14.37], [3.5, 8.16, 5.03], [1.41, 4.84, 4.49], [3.83, 5.9, 10.47], [6.97, 5.34, 6.57], [12.18, 8.28, 5.55], [10.76, 1.89, 11.46], [7.0, 7.34, 9.95], [11.78, 9.31, 13.44], [10.11, 9.2, 2.77], [2.38, 12.77, 0.88], [13.01, 6.0, 13.59]]}}, "density": {"method": "The volume that VASP's r²SCAN+rVV10 gave after the learned potential's quench.", "known_error": "It was about 4% under the measured density in 32 chalcogenide glasses and films.", "g_per_cm3": 5.23}, "thermal_conductivity": {"method": "Calculated by the harmonic theory of Allen and Feldman, in r²SCAN+rVV10 without spin, by our plane-wave PAW DFT code. That relaxed the cell's atoms again at its volume, to 0.003 eV/Å, and found its force constants by perturbation theory, at 300 eV and Γ. They were interpolated to 4×4×4 wavevectors, with the long-ranged forces of the Born charges. A mode's diffusivity sums its couplings to the others by the heat flux, and we gave that sum's delta function a Gaussian's standard deviation of 0.32 meV, which is four spacings of the lower half of the modes. The modes have Bose–Einstein statistics, and the structure is frozen at every temperature. Anharmonicity, the long free paths of sound waves, any electrons' heat and a film's interfaces are left out.", "known_error": "It usually reads low, and it failed its check on changes. For about 35 chalcogenide glasses and films at room temperature, it gave a median of about 0.75 of the measured value, and 0.6 to 1.15 for eight in ten. Most bulk selenides read about 0.7, as did Ge₂Sb₂Te₅, the best-measured film, while one laboratory's films and two Te-rich glasses mostly read high. It followed the changes among bulk Ge–Ga–Se glasses, but among like tellurides it did worse than assuming none. Other temperatures are unchecked, and many such glasses soften or crystallise below 600 K.", "cautions": ["Some of these results are doubtful; see the notes after them."], "at_300_k_w_per_m_k": 0.207, "along_x_y_and_z_at_300_k_w_per_m_k": [0.213, 0.188, 0.218], "by_temperature_w_per_m_k": {"100 K": 0.181, "150 K": 0.196, "200 K": 0.202, "250 K": 0.205, "300 K": 0.207, "400 K": 0.208, "500 K": 0.209, "600 K": 0.21}, "notes_on_the_results": {"cautions": ["In this cell, some interpolated modes away from Γ are imaginary, and are left out."]}}, "dielectric_response": {"method": "Perturbation theory in r²SCAN+rVV10 by our DFT code, on one shifted k-point, with the ions' part from the harmonic modes at Γ. One soft mode can dominate that part in a cell.", "known_error": "These weren't checked against measurements, and defect levels in a quenched cell's gap can inflate them. In 99 chalcogenide cells the electronic constant was a median 6% above that of a method in VASP, and the static one 9%.", "electronic_dielectric_constant": 10.9, "static_dielectric_constant": 29.9, "mean_born_charges_e": {"Sb": 3.46, "Se": -2.31}}, "notes_on_the_results": {"remarks": ["1 of the 6 melts showed Bragg peaks at first, and ended amorphous only when cooled again, faster."]}, "run_times": ["r²SCAN+rVV10 relaxation, perturbation theory with a field and Allen–Feldman sums in our DFT code (100 atoms): 1,261 s on 16 vCPUs (AMD EPYC)."]}